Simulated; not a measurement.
{"formula": "NH4BPO4F", "space_group": "P2_13", "property": "band gap under pressure", "method": {"name": "r²SCAN, from cells of slightly less and more volume with the shape and atoms relaxed, at 0 K", "program": "dft", "known_error": "In our tests of r²SCAN on nine mostly stiff crystals without moments, the gap's dE/d ln V was on average 1.0 eV from the measured one and its dE/dP 7 meV per GPa, though a soft crystal's error per GPa can be many times that."}, "notes": ["The remaining notes are on the crystal's structure and ground state.", "The gap in r²SCAN is typically 20 to 30% too narrow, by our tests."], "caution": "Some of these results are doubtful; see the notes after them.", "structure": {"cell": {"a": 7.619}, "sites": [["N", "4a", 0.1187, 0.1187, 0.1187], ["H", "4a", 0.1959, 0.1959, 0.1959], ["H", "12b", -0.0104, 0.151, 0.1424], ["B", "4a", 0.3828, 0.3828, 0.3828], ["P", "4a", 0.8524, 0.8524, 0.8524], ["O", "4a", 0.7391, 0.7391, 0.7391], ["O", "12b", 0.0475, 0.7949, 0.8643], ["F", "4a", 0.4888, 0.4888, 0.4888]], "relaxed_in": "r²SCAN", "starting_structure": "a measured one from the Crystallography Open Database"}, "values": {"gap_slope_with_pressure_meV_per_GPa": 105, "gap_slope_with_log_volume_eV": -5.53, "least_direct_gap_slope_with_log_volume_eV": -5.52, "hydrostatic_bulk_modulus_GPa": 52.5}, "ground_state": {"method": "r²SCAN", "program": "dft", "energy_above_hull_meV_per_atom": 0, "band_gap_eV": 6.62, "magnetic_order": "none"}, "notes_on_the_results": {"notes": ["With 2% less and more volume (steps of 0.02 in ln V), and the shape and atoms relaxed, the pressure changes by +1.08 and −1.02 GPa, which is a bulk modulus of 52.5 GPa.", "The r²SCAN gap changes by +109 meV when squeezed and by −113 meV when stretched, so dE/d ln V is −5.53 eV and dE/dP is 105.3 meV per GPa.", "The least direct gap changes by +108 meV when squeezed and by −112 meV when stretched, so its dE/d ln V is −5.52 eV and its dE/dP is 105.2 meV per GPa.", "In this method a strain lowers the structure's energy, so it is mechanically unstable, and these results are for it with its symmetry kept."]}, "run_times": {"this_property": ["r²SCAN relaxation in a fixed cell, 3 runs (48 atoms, 5×5×5 k-mesh): from 16 s (1 step) to 41 s (7 steps) on 16 vCPUs (AMD EPYC), summing to 91 s.", "r²SCAN single point with band energies, 3 runs (48 atoms, 3×3×3 k-mesh, bands at 19 k-points): 11 to 18 s each on 16 vCPUs, summing to 42 s.", "Together these used 35 vCPU-minutes."]}}